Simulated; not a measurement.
{"formula": "PdVO4", "space_group": "I4_1md", "property": "phonon spectrum", "method": {"name": "harmonic phonons by finite displacements in r²SCAN", "program": "The DFT code for the forces and phonopy 4.13 for the dynamical matrices, with our own scripts for the force constants, their interpolation and the sums", "known_error": "In our tests on crystals that r²SCAN makes magnetic metals, the highest optical frequency at Γ, without any longitudinal shift, was typically 4% from the measured one and at worst 19% (12 crystals), but it gave a stable ferromagnet (hcp Co) a large imaginary mode in two programs. Those tests had phonopy's usual interpolation, and not this one, which hasn't been tested against measurement. It's least sure for the softest sound waves, which it can make too stiff or too soft, and so for the displacements, above all in layers, chains or molecules."}, "notes": ["The force constants are from frozen waves at 6 distinct wavevectors, on a superlattice that is at least 10 Å across.", "Its magnetic state has less symmetry than its space group, as has any distortion that comes with it, which can split modes, and where it makes two kinds of one named point, the softer is listed.", "The electrons are smeared by 0.15 eV, which weakens any anomaly that comes from the Fermi surface.", "The sums over the modes are given whether or not the crystal survives to each temperature, and leave out anharmonicity, thermal expansion, the electrons' part and the spins' part.", "The k-points can move a metal's low modes far: in our tests a denser mesh raised one by half in one metal, and made a large imaginary one real in another.", "The spectrum is that of this magnetic state, and weak moments that the real metal lacks could hide an instability.", "An instability that the Fermi surface causes between the calculated wavevectors could be missed, as could a weak one to a uniform strain.", "The Debye temperature is that of a Debye spectrum with the same mean frequency, and can lie far from the usual one, which rests on the sound waves.", "Wavevectors q are in the reciprocal axes of the conventional cell.", "The remaining notes are on the crystal's structure and ground state.", "Without a U, r²SCAN can turn an insulating oxide or halide with moments into a metal.", "r²SCAN can give a metal moments that are too large, or that the real one lacks, and can choose the wrong order."], "caution": "Some of these results are doubtful; see the notes after them.", "values": {"has_imaginary_modes": false, "highest_frequency_cm-1": 718, "optical_frequencies_at_gamma_cm-1": [124, 136, 146, 186, 187, 191, 269, 270, 284, 299, 308, 312, 326, 330, 371, 376, 392, 404, 490, 493, 511, 515, 548, 551, 552, 571, 580, 615, 634, 634, 638, 653, 718], "frequencies_at_zone_boundary_cm-1": {"q = (1/2, 0, 1/2)": [61, 79, 141, 154, 186, 190, 208, 214, 221, 254, 276, 279, 285, 297, 315, 330, 334, 340, 349, 383, 444, 447, 486, 515, 520, 533, 545, 554, 570, 588, 606, 624, 632, 649, 678, 708], "q = (0, 0, 1)": [82, 86, 148, 148, 166, 173, 224, 225, 268, 269, 276, 277, 294, 296, 318, 319, 370, 371, 377, 379, 470, 475, 509, 511, 512, 515, 548, 549, 576, 580, 637, 637, 638, 642, 680, 682], "q = (1/2, 1/2, 0)": [102, 103, 145, 145, 176, 179, 192, 198, 234, 237, 276, 279, 285, 285, 315, 317, 360, 362, 390, 393, 466, 469, 518, 518, 532, 535, 555, 559, 579, 583, 594, 596, 630, 637, 701, 705]}, "dispersion_cm-1": {"(ζ, 0, 0)": {"ζ = 0": [0, 0, 0, 124, 136, 146, 186, 187, 191, 269, 270, 284, 299, 308, 312, 326, 330, 371, 376, 392, 404, 490, 493, 511, 515, 548, 551, 552, 571, 580, 615, 634, 634, 638, 653, 718], "ζ = 1/2*": [66, 102, 115, 152, 175, 184, 190, 205, 218, 257, 274, 282, 291, 303, 313, 332, 333, 370, 383, 401, 444, 487, 501, 510, 536, 541, 550, 553, 559, 586, 598, 629, 634, 641, 675, 708], "ζ = 1": [82, 86, 148, 148, 166, 173, 224, 225, 268, 269, 276, 277, 294, 296, 318, 319, 370, 371, 377, 379, 470, 475, 509, 511, 512, 515, 548, 549, 576, 580, 637, 637, 638, 642, 680, 682]}, "(ζ, ζ, 0)": {"ζ = 0": [0, 0, 0, 124, 136, 146, 186, 187, 191, 269, 270, 284, 299, 308, 312, 326, 330, 371, 376, 392, 404, 490, 493, 511, 515, 548, 551, 552, 571, 580, 615, 634, 634, 638, 653, 718], "ζ = 1/4*": [79, 100, 116, 121, 147, 165, 181, 197, 202, 260, 276, 292, 296, 305, 309, 317, 326, 381, 385, 390, 430, 485, 505, 515, 524, 545, 547, 555, 573, 577, 601, 614, 627, 649, 677, 714], "ζ = 1/2": [102, 103, 145, 145, 176, 179, 192, 198, 234, 237, 276, 279, 285, 285, 315, 317, 360, 362, 390, 393, 466, 469, 518, 518, 532, 535, 555, 559, 579, 583, 594, 596, 630, 637, 701, 705]}, "(0, 0, ζ)": {"ζ = 0": [0, 0, 0, 124, 136, 146, 186, 187, 191, 269, 270, 284, 299, 308, 312, 326, 330, 371, 376, 392, 404, 490, 493, 511, 515, 548, 551, 552, 571, 580, 615, 634, 634, 638, 653, 718], "ζ = 1/2*": [76, 84, 136, 136, 203, 220, 223, 223, 239, 241, 254, 276, 282, 298, 304, 304, 318, 367, 368, 381, 448, 450, 455, 523, 526, 537, 555, 558, 567, 581, 626, 626, 632, 645, 663, 710], "ζ = 1": [82, 86, 148, 148, 166, 173, 224, 225, 268, 269, 276, 277, 294, 296, 318, 319, 370, 371, 377, 379, 470, 475, 509, 511, 512, 515, 548, 549, 576, 580, 637, 637, 638, 642, 680, 682]}}, "density_of_states": {"bin_width_cm-1": 40, "percent_of_modes": [0, 2, 4, 5, 6, 8, 6, 10, 8, 6, 1, 5, 6, 11, 6, 8, 4, 4]}, "mean_frequency_cm-1": 391, "mean_frequency_by_element_cm-1": {"Pd": 257, "V": 261, "O": 457}, "debye_temperature_of_the_mean_frequency_K": 750, "widest_gap_cm-1": 0, "zero_point_energy_meV_per_atom": 72.7, "vibrational_free_energy_meV_per_atom": {"50 K": 73, "100 K": 72, "200 K": 65, "298 K": 51, "600 K": -25, "1000 K": -180}, "vibrational_entropy_J_per_K_mol_atoms": {"50 K": 0.7, "100 K": 3.2, "200 K": 10.0, "298 K": 16.4, "600 K": 31.1, "1000 K": 43.1}, "isochoric_heat_capacity_J_per_K_mol_atoms": {"50 K": 1.8, "100 K": 6.1, "200 K": 13.8, "298 K": 18.3, "600 K": 22.9, "1000 K": 24.2}, "isochoric_specific_heat_at_298_K_J_per_g_K": 0.496, "mean_on_site_force_constant_N_per_m": {"Pd": 536, "V": 260, "O": 222}, "rms_displacement_along_one_axis_at_298_K_Å": {"Pd": 0.05, "V": 0.082, "O": 0.072}, "rms_displacement_along_one_axis_at_0_K_Å": {"Pd": 0.028, "V": 0.043, "O": 0.053}, "rms_displacement_by_axis_at_298_K_Å": {"Pd": {"c": 0.049, "perpendicular to c": 0.051}, "V": {"c": 0.062, "perpendicular to c": 0.09}, "O": {"c": 0.064, "perpendicular to c": 0.076}}}, "structure": {"cell": {"a": 6.403, "c": 5.997}, "sites": [["Pd", "4a", 0, 0, 0], ["V", "4a", 0, 0, 0.4981], ["O", "8b", 0, 0.303, 0.5091], ["O", "8b", 0, 0.3111, 0.9871]], "relaxed_in": "r²SCAN", "starting_structure": "a calculated one from the Alexandria database"}, "ground_state": {"method": "r²SCAN", "program": "dft", "energy_above_hull_meV_per_atom": 89, "magnetic_order": "antiferromagnetic"}, "notes_on_the_results": {"notes": ["For the interpolation, each force constant is shared among its pair's periodic images, with weights that fall as the seventh power of their distance, and the shares are then adjusted to meet Born and Huang's conditions of rotational invariance and zero stress. That leaves the modes at the superlattice's own wavevectors as they were calculated.", "The zone's boundary is listed only where a wave doubles the cell. The softest mode there has 92% of its kinetic energy on V, and moves the atoms mostly perpendicular to c. V moves furthest.", "The spectrum has no gap wider than 6 cm⁻¹.", "It's calculated as a metal, without LO–TO splitting, so if the real crystal has a gap, the top of each band of modes may be too low.", "The forces are those of its calculated antiferromagnetic order at 0 K.", "The dispersion's lines are in the reciprocal axes of the conventional cell, and run from Γ up to the wave that doubles the primitive cell. A point with * is interpolated, which is least sure for the lowest branches, and can make a real mode imaginary, or an imaginary one real. The moments make some equivalent directions unlike. Each line is only one of those, and its indices don't say which."]}, "run_times": {"this_property": ["r²SCAN single point, 183 runs (spin-polarised): from 29 s (24 atoms, 256 k-points) to 5.7 min (48 atoms, 128 k-points) on 16 vCPUs, summing to 5.2 h.", "phonopy, phonon spectrum and thermal properties from given force constants (12 atoms): 3 s on 4 vCPUs (AMD EPYC).", "phonopy, phonon spectrum and thermal properties from given force constants (12 atoms): 7 s on 1 vCPU (Intel Xeon).", "phonopy, phonon density of states from given force constants (12 atoms): 3 s on 1 vCPU (Intel Xeon).", "phonopy, phonon dispersion from given force constants (12 atoms): 1 s on 1 vCPU (Intel Xeon).", "Together these used 83 vCPU-hours."]}}